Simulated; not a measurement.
{"formula": "Zr3Au", "space_group": "Pm-3n", "property": "relaxed structure and ground state", "method": {"name": "AM05", "program": "VASP 6.6.1", "in_general": "The crystal is relaxed with density functional theory in VASP, a plane-wave PAW code, using AM05, a GGA functional, with spin. DFT starts from a learned potential's guess (PET-MAD or PET-OMat) where that lies near the starting structure, and from the starting structure too where the guess goes far. A few collinear magnetic orders are tried wherever a moment survives, and the relaxation keeps the starting symmetry unless such an order lowers it. All this is at 0 K, for perfectly ordered crystals, without zero-point energy, spin–orbit coupling, a Hubbard U or long-range dispersion forces. VASP gives the energies, forces and stresses, and our own optimiser moves the atoms and the cell, with the stress corrected for the finite cutoff."}, "values": {"volume_Å3_per_atom": 20.19, "density_g_per_cm3": 9.68, "band_gap_eV": 0.0, "magnetic_order": "none"}, "structure": {"cell": {"a": 5.446}, "sites": [["Zr", "6c", 0.25, 0, 0.5], ["Au", "2a", 0, 0, 0]], "relaxed_in": "AM05", "starting_structure": "a measured one from the Crystallography Open Database", "before_relaxation": {"space_group": "Pm-3n", "cell": {"a": 5.486}, "sites": [["Zr", "6c", 0.25, 0, 0.5], ["Au", "2a", 0, 0, 0]]}}, "measured": ["Measured at an unlisted temperature: a = 5.486 Å (Zeitschrift für Metallkunde 53, 433, 1962; COD 1510331). The relaxed volume is 2.2% smaller."], "notes_on_the_results": {"notes": ["Relaxed Zr₃Au: space group Pm-3n, 8 atoms in the primitive cell, 20.19 Å³ per atom, 9.68 g/cm³", "Neighbours: Zr has 10 Zr (2 at 2.72 and 8 at 3.33 Å) and 4 Au at 3.04 Å. Au has 12 Zr at 3.04 Å [icosahedron].", "Elemental Zr couldn't be calculated in AM05, so there is no formation energy.", "Magnetism: no moments. No lower state came from starting with parallel spins.", "Band gap (AM05): none, so it is a metal. The density of states at the Fermi level, averaged over about 0.1 eV, is 1.09 per eV per atom."]}, "run_times": {"this_calculation": ["VASP, AM05 single point, 4 runs (8 atoms): from 22 s (128 k-points, light settings) to 52 s (128 k-points, spin-polarised, light settings) on 16 vCPUs (AMD EPYC), summing to 2.4 min.", "The learned potential PET-OMat, finite-difference Hessian to precondition DFT's relaxation (8 atoms): 8 s on 4 vCPUs (AMD EPYC).", "VASP, AM05 relaxation (8 atoms, 128 k-points, 4 steps): 92 s on 16 vCPUs (AMD EPYC).", "VASP, AM05 single point, with its SCF unconverged, 4 runs (8 atoms, 128 k-points, spin-polarised, light settings): 20 to 30 min each on 16 vCPUs, summing to 1.7 h.", "VASP, AM05 single point, with its SCF unconverged, 6 runs (16 atoms, spin-polarised, light settings): from 33 min (4×4×4 k-mesh) to 56 min (64 k-points) on 32 vCPUs (AMD EPYC), summing to 4.3 h.", "VASP, check of an input that wasn't run, unfinished, 2 runs: 2 s each on 16 vCPUs (Intel Xeon).", "VASP, check of an input that wasn't run, unfinished, 3 runs: 1 to 2 s each on 32 vCPUs (AMD EPYC), summing to 4 s.", "VASP, AM05 single point with band energies (8 atoms, 250 k-points, bands at 48 k-points): 87 s on 16 vCPUs (AMD EPYC).", "Together these used 167 vCPU-hours."]}}